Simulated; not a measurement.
{"material": "amorphous Si₀.₅Sm₀.₅O₁.₂₇N₀.₃₂ on GaN", "family": "amorphous insulators on GaN and silicon carbide", "design": {"channel": "GaN", "host": "Sm", "guest": "Si", "share": 0.5, "nitrogen": 0.2}, "what": "one periodic stack of amorphous Si₀.₅Sm₀.₅O₁.₂₇N₀.₃₂ and GaN(0001), with two interfaces", "formula": "Ga120Sm22H18N136O62Si22", "method": "Quenched from the melt with the learned potential PET-MAD, and partly relaxed in r²SCAN (our DFT code) with the channel's inner planes held. The barriers use this stack's line-up, HSE06 edges for the channel, and dielectric-dependent PBE0 edges for the vibrating glass. The channel is two mirrored halves, whose backs are capped with hydrogen and face each other across a gap.", "check_against_measurements": {"summary": "Barriers for holes were compared with 18 photoemission values from three groups, mostly of simple oxides on GaN. A change of insulator within one group's values was 0.63 eV off, against 1.03 eV for predicting no change, but among the metal oxides alone it was hardly better than predicting no change. Barriers for electrons failed the same check (1.6 eV off, no better than no change), and oxynitrides, the interface's own dipole and the other properties are unchecked.", "properties": {"barrier for holes": {"bar": "missed, with an error in a change of 0.63 eV, where 0.5 was allowed and predicting no change gives 1.03", "least_change_taken_as_resolved": "0.65 eV"}}, "failed": {"barrier for electrons": "an error in a change of 1.63 eV, against a bar of 0.50 and 1.60 for predicting no change"}}, "known_limit": "Against 12 measured cases on GaN and SiC, ten of this method's conduction edges were within about 0.8 eV, as often high as low. MgO's was about 3 eV too low, and that of an oxide of Al and Ti 1.5 eV too high. So a change in the barrier for electrons between insulators was no better than predicting none. Where our DFT code holds a lanthanide's 4f shell in the core, it uses pslibrary's PAW files with an added f projector. That projector was set by agreement with VASP, so a repeat in VASP isn't wholly independent.", "caveats": ["The learned potential treated Sm as Y. DFT has Sm with its 4f shell in the core, so the edges leave out any 4f levels.", "By our own rule, a cell is partly crystallised if its cations' strongest Bragg peak is over half a perfect crystal's. Glassy ones have 0.15 to 0.4 of it, and some lie between.", "The hybrid's gaps of these glasses can miss those of real films by about 2 eV either way. Silica's is 9.9 eV against a measured 8.9 (Afanas'ev and Stesmans, 2000), and MgO's barriers on GaN are 2.3 eV for holes and 0.1 for electrons, against a measured 1.2 and 2.8 (Supardan and colleagues, 2019)."], "against_photoemission": "This very pair wasn't compared. In the check's SiO₂ on GaN, the barrier for holes is within 0.1 eV of the median of 2 series of measurements (whose values span 1.2 eV). Nitrogen moves the valence edge, and this design may miss by another amount.", "quench_ps": 13.8, "partly_crystallised": false, "strongest_bragg_peak_of_the_cations": 0.177, "barriers_ev": {"electrons": 2.91, "holes": -0.63}, "r2scan_gap_at_one_k_point_ev": 0.677, "largest_force_left_ev_angstrom": 0.047, "structure_from_learned_potential": {"lattice_angstrom": [[9.567, 5.524, 0.0], [-9.567, 5.524, 0.0], [0.0, 0.0, 46.155]], "sites_fractional": [["Ga", 0.9986, 0.4977, 0.6112], ["Ga", 0.1628, 0.8288, 0.6061], ["Ga", 0.0053, 0.9996, 0.6075], ["Ga", 0.1685, 0.3349, 0.6061], ["Ga", 0.3375, 0.6651, 0.6075], ["Ga", 0.3291, 0.1679, 0.6123], ["Ga", 0.5025, 0.5007, 0.6045], ["Ga", 0.6701, 0.8329, 0.6055], ["Ga", 0.4955, 0.9939, 0.6109], ["Ga", 0.6703, 0.3354, 0.6013], ["Ga", 0.8332, 0.6646, 0.6077], ["Ga", 0.8356, 0.1632, 0.6091], ["N", 0.1672, 0.6613, 0.5947], ["N", 0.334, 0.0029, 0.5965], ["N", 0.1693, 0.1678, 0.5936], ["N", 0.335, 0.5004, 0.5923], ["N", 0.5031, 0.8361, 0.5939], ["N", 0.4988, 0.3282, 0.5945], ["N", 0.6684, 0.6659, 0.5929], ["N", 0.8369, 0.001, 0.5933], ["N", 0.6654, 0.1629, 0.597], ["N", 0.8366, 0.4999, 0.5926], ["N", 0.9965, 0.8306, 0.5928], ["N", 0.9983, 0.3311, 0.5951], ["Ga", 0.1665, 0.6652, 0.5521], ["Ga", 0.3339, 0.0015, 0.5528], ["Ga", 0.1671, 0.1665, 0.5516], ["Ga", 0.3329, 0.5005, 0.5507], ["Ga", 0.5001, 0.8337, 0.5516], ["Ga", 0.4976, 0.3316, 0.5511], ["Ga", 0.6677, 0.667, 0.5509], ["Ga", 0.8347, 0.0005, 0.5514], ["Ga", 0.6664, 0.164, 0.5517], ["Ga", 0.8359, 0.5019, 0.5507], ["Ga", 0.9991, 0.8332, 0.5511], ["Ga", 0.9997, 0.3335, 0.5522], ["N", 0.0, 0.5, 0.5378], ["N", 0.1667, 0.8333, 0.5378], ["N", 0.0, 0.0, 0.5378], ["N", 0.1667, 0.3333, 0.5378], ["N", 0.3333, 0.6667, 0.5378], ["N", 0.3333, 0.1667, 0.5378], ["N", 0.5, 0.5, 0.5378], ["N", 0.6667, 0.8333, 0.5378], ["N", 0.5, 0.0, 0.5378], ["N", 0.6667, 0.3333, 0.5378], ["N", 0.8333, 0.6667, 0.5378], ["N", 0.8333, 0.1667, 0.5378], ["Ga", 0.0, 0.5, 0.4954], ["Ga", 0.1667, 0.8333, 0.4954], ["Ga", 0.0, 0.0, 0.4954], ["Ga", 0.1667, 0.3333, 0.4954], ["Ga", 0.3333, 0.6667, 0.4954], ["Ga", 0.3333, 0.1667, 0.4954], ["Ga", 0.5, 0.5, 0.4954], ["Ga", 0.6667, 0.8333, 0.4954], ["Ga", 0.5, 0.0, 0.4954], ["Ga", 0.6667, 0.3333, 0.4954], ["Ga", 0.8333, 0.6667, 0.4954], ["Ga", 0.8333, 0.1667, 0.4954], ["N", 0.1667, 0.6667, 0.4815], ["N", 0.3333, 1.0, 0.4815], ["N", 0.1667, 0.1667, 0.4815], ["N", 0.3333, 0.5, 0.4815], ["N", 0.5, 0.8333, 0.4815], ["N", 0.5, 0.3333, 0.4815], ["N", 0.6667, 0.6667, 0.4815], ["N", 0.8333, 1.0, 0.4815], ["N", 0.6667, 0.1667, 0.4815], ["N", 0.8333, 0.5, 0.4815], ["N", 0.0, 0.8333, 0.4815], ["N", 1.0, 0.3333, 0.4815], ["Ga", 0.1667, 0.6667, 0.4391], ["Ga", 0.3333, 1.0, 0.4391], ["Ga", 0.1667, 0.1667, 0.4391], ["Ga", 0.3333, 0.5, 0.4391], ["Ga", 0.5, 0.8333, 0.4391], ["Ga", 0.5, 0.3333, 0.4391], ["Ga", 0.6667, 0.6667, 0.4391], ["Ga", 0.8333, 1.0, 0.4391], ["Ga", 0.6667, 0.1667, 0.4391], ["Ga", 0.8333, 0.5, 0.4391], ["Ga", 0.0, 0.8333, 0.4391], ["Ga", 1.0, 0.3333, 0.4391], ["N", 0.0, 0.5, 0.4252], ["N", 0.1667, 0.8333, 0.4252], ["N", 0.0, 0.0, 0.4252], ["N", 0.1667, 0.3333, 0.4252], ["N", 0.3333, 0.6667, 0.4252], ["N", 0.3333, 0.1667, 0.4252], ["N", 0.5, 0.5, 0.4252], ["N", 0.6667, 0.8333, 0.4252], ["N", 0.5, 0.0, 0.4252], ["N", 0.6667, 0.3333, 0.4252], ["N", 0.8333, 0.6667, 0.4252], ["N", 0.8333, 0.1667, 0.4252], ["Ga", 0.0, 0.5, 0.3828], ["Ga", 0.1667, 0.8333, 0.3828], ["Ga", 0.0, 0.0, 0.3828], ["Ga", 0.1667, 0.3333, 0.3828], ["Ga", 0.3333, 0.6667, 0.3828], ["Ga", 0.3333, 0.1667, 0.3828], ["Ga", 0.5, 0.5, 0.3828], ["Ga", 0.6667, 0.8333, 0.3828], ["Ga", 0.5, 0.0, 0.3828], ["Ga", 0.6667, 0.3333, 0.3828], ["Ga", 0.8333, 0.6667, 0.3828], ["Ga", 0.8333, 0.1667, 0.3828], ["N", 0.1667, 0.6667, 0.3689], ["N", 0.3333, 1.0, 0.3689], ["N", 0.1667, 0.1667, 0.3689], ["N", 0.3333, 0.5, 0.3689], ["N", 0.5, 0.8333, 0.3689], ["N", 0.5, 0.3333, 0.3689], ["N", 0.6667, 0.6667, 0.3689], ["N", 0.8333, 1.0, 0.3689], ["N", 0.6667, 0.1667, 0.3689], ["N", 0.8333, 0.5, 0.3689], ["N", 0.0, 0.8333, 0.3689], ["N", 1.0, 0.3333, 0.3689], ["H", 0.3333, 1.0, 0.3469], ["H", 0.1667, 0.1667, 0.3469], ["H", 0.3333, 0.5, 0.3469], ["H", 0.5, 0.8333, 0.3469], ["H", 0.6667, 0.6667, 0.3469], ["H", 0.6667, 0.1667, 0.3469], ["H", 0.8333, 0.5, 0.3469], ["H", 0.0, 0.8333, 0.3469], ["H", 1.0, 0.3333, 0.3469], ["Ga", 0.998, 0.5062, 0.9992], ["Ga", 0.1713, 0.8378, 0.0016], ["Ga", 0.003, 0.9981, 0.9975], ["Ga", 0.1652, 0.3359, 0.0031], ["Ga", 0.331, 0.6629, 0.0035], ["Ga", 0.3318, 0.1664, 0.9968], ["Ga", 0.5003, 0.4996, 0.9985], ["Ga", 0.6731, 0.8304, 0.0033], ["Ga", 0.5041, 0.9997, 0.9975], ["Ga", 0.6646, 0.3353, 0.9988], ["Ga", 0.838, 0.666, 0.0007], ["Ga", 0.8331, 0.1679, 0.0079], ["N", 0.1665, 0.6679, 0.0152], ["N", 0.3406, 0.0044, 0.0126], ["N", 0.1636, 0.1656, 0.0127], ["N", 0.3355, 0.4987, 0.0153], ["N", 0.503, 0.8322, 0.0131], ["N", 0.4966, 0.3311, 0.013], ["N", 0.6686, 0.6619, 0.0148], ["N", 0.8384, 0.0025, 0.014], ["N", 0.6654, 0.1674, 0.0136], ["N", 0.8318, 0.4978, 0.0142], ["N", 0.0023, 0.8363, 0.0148], ["N", 0.9973, 0.3381, 0.0148], ["Ga", 0.1661, 0.667, 0.057], ["Ga", 0.3347, 0.0015, 0.0555], ["Ga", 0.1665, 0.1653, 0.0556], ["Ga", 0.335, 0.5, 0.0571], ["Ga", 0.5002, 0.8339, 0.0563], ["Ga", 0.4989, 0.3329, 0.0553], ["Ga", 0.6665, 0.6642, 0.0566], ["Ga", 0.8352, 0.9992, 0.0573], ["Ga", 0.6641, 0.167, 0.0567], ["Ga", 0.8331, 0.4995, 0.0563], ["Ga", 0.0, 0.8338, 0.0565], ["Ga", 0.0012, 0.3361, 0.0575], ["N", 0.0, 0.5, 0.0701], ["N", 0.1667, 0.8333, 0.0701], ["N", 0.0, 0.0, 0.0701], ["N", 0.1667, 0.3333, 0.0701], ["N", 0.3333, 0.6667, 0.0701], ["N", 0.3333, 0.1667, 0.0701], ["N", 0.5, 0.5, 0.0701], ["N", 0.6667, 0.8333, 0.0701], ["N", 0.5, 0.0, 0.0701], ["N", 0.6667, 0.3333, 0.0701], ["N", 0.8333, 0.6667, 0.0701], ["N", 0.8333, 0.1667, 0.0701], ["Ga", 0.0, 0.5, 0.1125], ["Ga", 0.1667, 0.8333, 0.1125], ["Ga", 0.0, 0.0, 0.1125], ["Ga", 0.1667, 0.3333, 0.1125], ["Ga", 0.3333, 0.6667, 0.1125], ["Ga", 0.3333, 0.1667, 0.1125], ["Ga", 0.5, 0.5, 0.1125], ["Ga", 0.6667, 0.8333, 0.1125], ["Ga", 0.5, 0.0, 0.1125], ["Ga", 0.6667, 0.3333, 0.1125], ["Ga", 0.8333, 0.6667, 0.1125], ["Ga", 0.8333, 0.1667, 0.1125], ["N", 0.1667, 0.6667, 0.1264], ["N", 0.3333, 1.0, 0.1264], ["N", 0.1667, 0.1667, 0.1264], ["N", 0.3333, 0.5, 0.1264], ["N", 0.5, 0.8333, 0.1264], ["N", 0.5, 0.3333, 0.1264], ["N", 0.6667, 0.6667, 0.1264], ["N", 0.8333, 1.0, 0.1264], ["N", 0.6667, 0.1667, 0.1264], ["N", 0.8333, 0.5, 0.1264], ["N", 0.0, 0.8333, 0.1264], ["N", 1.0, 0.3333, 0.1264], ["Ga", 0.1667, 0.6667, 0.1688], ["Ga", 0.3333, 1.0, 0.1688], ["Ga", 0.1667, 0.1667, 0.1688], ["Ga", 0.3333, 0.5, 0.1688], ["Ga", 0.5, 0.8333, 0.1688], ["Ga", 0.5, 0.3333, 0.1688], ["Ga", 0.6667, 0.6667, 0.1688], ["Ga", 0.8333, 1.0, 0.1688], ["Ga", 0.6667, 0.1667, 0.1688], ["Ga", 0.8333, 0.5, 0.1688], ["Ga", 0.0, 0.8333, 0.1688], ["Ga", 1.0, 0.3333, 0.1688], ["N", 0.0, 0.5, 0.1827], ["N", 0.1667, 0.8333, 0.1827], ["N", 0.0, 0.0, 0.1827], ["N", 0.1667, 0.3333, 0.1827], ["N", 0.3333, 0.6667, 0.1827], ["N", 0.3333, 0.1667, 0.1827], ["N", 0.5, 0.5, 0.1827], ["N", 0.6667, 0.8333, 0.1827], ["N", 0.5, 0.0, 0.1827], ["N", 0.6667, 0.3333, 0.1827], ["N", 0.8333, 0.6667, 0.1827], ["N", 0.8333, 0.1667, 0.1827], ["Ga", 0.0, 0.5, 0.2251], ["Ga", 0.1667, 0.8333, 0.2251], ["Ga", 0.0, 0.0, 0.2251], ["Ga", 0.1667, 0.3333, 0.2251], ["Ga", 0.3333, 0.6667, 0.2251], ["Ga", 0.3333, 0.1667, 0.2251], ["Ga", 0.5, 0.5, 0.2251], ["Ga", 0.6667, 0.8333, 0.2251], ["Ga", 0.5, 0.0, 0.2251], ["Ga", 0.6667, 0.3333, 0.2251], ["Ga", 0.8333, 0.6667, 0.2251], ["Ga", 0.8333, 0.1667, 0.2251], ["N", 0.1667, 0.6667, 0.239], ["N", 0.3333, 1.0, 0.239], ["N", 0.1667, 0.1667, 0.239], ["N", 0.3333, 0.5, 0.239], ["N", 0.5, 0.8333, 0.239], ["N", 0.5, 0.3333, 0.239], ["N", 0.6667, 0.6667, 0.239], ["N", 0.8333, 1.0, 0.239], ["N", 0.6667, 0.1667, 0.239], ["N", 0.8333, 0.5, 0.239], ["N", 0.0, 0.8333, 0.239], ["N", 1.0, 0.3333, 0.239], ["H", 0.3333, 1.0, 0.2611], ["H", 0.1667, 0.1667, 0.2611], ["H", 0.3333, 0.5, 0.2611], ["H", 0.5, 0.8333, 0.2611], ["H", 0.6667, 0.6667, 0.2611], ["H", 0.6667, 0.1667, 0.2611], ["H", 0.8333, 0.5, 0.2611], ["H", 0.0, 0.8333, 0.2611], ["H", 1.0, 0.3333, 0.2611], ["Si", 0.2873, 0.5813, 0.8909], ["Sm", 0.2037, 0.0095, 0.9188], ["O", 0.1463, 0.7191, 0.8191], ["O", 0.1502, 0.208, 0.7585], ["Si", 0.835, 0.8159, 0.9475], ["Sm", 0.913, 0.3736, 0.7497], ["O", 0.6081, 0.9976, 0.7915], ["O", 0.1734, 0.555, 0.8661], ["O", 0.5377, 0.9954, 0.9585], ["Si", 0.1327, 0.8052, 0.6778], ["O", 0.7537, 0.3883, 0.901], ["Sm", 0.9621, 0.3829, 0.8852], ["O", 0.4032, 0.8293, 0.7612], ["O", 0.6691, 0.082, 0.8538], ["N", 0.8421, 0.5518, 0.8089], ["O", 0.801, 0.4841, 0.7391], ["O", 0.6874, 0.5981, 0.7102], ["O", 0.1487, 0.3716, 0.9646], ["Sm", 0.4129, 0.1185, 0.8501], ["O", 0.1896, 0.9845, 0.868], ["Si", 0.7515, 0.4617, 0.8697], ["O", 0.7193, 0.6727, 0.7775], ["O", 0.0534, 0.7545, 0.9134], ["O", 0.1591, 0.8372, 0.9619], ["O", 0.5157, 0.6966, 0.8046], ["O", 0.1152, 0.1834, 0.6955], ["O", 0.1976, 0.3455, 0.808], ["O", 0.7124, 0.8384, 0.6452], ["O", 0.1206, 0.811, 0.6436], ["Si", 0.0266, 0.6994, 0.9467], ["O", 0.3727, 0.4451, 0.691], ["O", 0.3803, 0.3155, 0.8513], ["N", 0.9576, 0.4704, 0.6507], ["O", 0.9451, 0.2198, 0.7746], ["N", 0.2565, 0.7672, 0.6876], ["Si", 0.7009, 0.3843, 0.8087], ["O", 0.664, 0.3384, 0.9595], ["N", 0.8647, 0.6805, 0.9593], ["O", 0.1678, 0.4684, 0.9167], ["N", 0.6591, 0.8437, 0.751], ["Sm", 0.608, 0.1862, 0.9252], ["O", 0.9985, 0.0872, 0.8113], ["Sm", 0.0724, 0.1265, 0.8591], ["Si", 0.0166, 0.6474, 0.7969], ["O", 0.7017, 0.82, 0.9637], ["O", 0.8252, 0.1195, 0.65], ["Sm", 0.9403, 0.0858, 0.7326], ["O", 0.3764, 0.8739, 0.8555], ["O", 0.9797, 0.7737, 0.7868], ["Sm", 0.3915, 0.8337, 0.8096], ["O", 0.9722, 0.6746, 0.6891], ["Sm", 0.1311, 0.7445, 0.8671], ["Si", 0.8703, 0.5434, 0.6659], ["Si", 0.3988, 0.8072, 0.6685], ["O", 0.4961, 0.502, 0.9588], ["O", 0.9205, 0.5537, 0.8659], ["Si", 0.5762, 0.9306, 0.7584], ["N", 0.3289, 0.7381, 0.906], ["N", 0.3019, 0.2023, 0.6529], ["O", 0.9734, 0.9629, 0.9569], ["N", 0.1646, 0.9644, 0.6911], ["Sm", 0.0371, 0.3552, 0.68], ["O", 0.6845, 0.3373, 0.8447], ["O", 0.4264, 0.0227, 0.9001], ["Si", 0.5749, 0.6898, 0.7704], ["O", 0.1333, 0.8056, 0.7373], ["N", 0.4114, 0.5335, 0.8891], ["Sm", 0.2332, 0.6785, 0.7332], ["Sm", 0.6869, 0.7541, 0.8717], ["O", 0.8076, 0.9624, 0.6932], ["O", 0.1451, 0.1615, 0.905], ["O", 0.0129, 0.9425, 0.7368], ["O", 0.7397, 0.4161, 0.6849], ["N", 0.5957, 0.8981, 0.8952], ["Sm", 0.5777, 0.6627, 0.6796], ["Si", 0.1468, 0.0878, 0.6717], ["O", 0.535, 0.3173, 0.7258], ["Sm", 0.8086, 0.1388, 0.8164], ["Si", 0.1681, 0.963, 0.7287], ["Si", 0.0847, 0.2179, 0.7891], ["O", 0.0994, 0.4636, 0.7203], ["N", 0.4428, 0.5335, 0.7585], ["Si", 0.8459, 0.9819, 0.659], ["O", 0.486, 0.9651, 0.6519], ["N", 0.0039, 0.0122, 0.6485], ["Si", 0.1626, 0.5152, 0.9504], ["O", 0.3865, 0.686, 0.6464], ["N", 0.0307, 0.5478, 0.9575], ["Sm", 0.2983, 0.3321, 0.9321], ["O", 0.3875, 0.0312, 0.8083], ["O", 0.5165, 0.82, 0.6922], ["N", 0.542, 0.3449, 0.7972], ["O", 0.7672, 0.7586, 0.916], ["Sm", 0.6627, 0.0581, 0.6922], ["O", 0.4864, 0.4881, 0.6442], ["O", 0.7936, 0.1704, 0.9061], ["Sm", 0.3449, 0.3376, 0.7332], ["Si", 0.4378, 0.8857, 0.888], ["Sm", 0.4193, 0.4539, 0.8073], ["Si", 0.3383, 0.3708, 0.6593], ["Sm", 0.8893, 0.7165, 0.7385], ["O", 0.9649, 0.2528, 0.8535], ["Si", 0.6787, 0.4458, 0.715], ["O", 0.314, 0.6422, 0.9627], ["O", 0.7542, 0.2877, 0.7919], ["O", 0.8629, 0.2215, 0.711], ["Sm", 0.5133, 0.8005, 0.9399], ["Sm", 0.495, 0.1561, 0.7696], ["O", 0.7962, 0.6098, 0.6457], ["Si", 0.7383, 0.0471, 0.8815], ["O", 0.3028, 0.0908, 0.7433], ["O", 0.6015, 0.0621, 0.7374], ["N", 0.4656, 0.3135, 0.9077], ["O", 0.844, 0.989, 0.8719], ["Si", 0.4679, 0.4151, 0.8792], ["O", 0.058, 0.5774, 0.7709], ["O", 0.1997, 0.3752, 0.6461], ["N", 0.6473, 0.5314, 0.874], ["Si", 0.8248, 0.6986, 0.8046], ["O", 0.2979, 0.1582, 0.9579], ["O", 0.8058, 0.7689, 0.8325], ["Sm", 0.6594, 0.5041, 0.9297]]}, "structure_after_r2scan": {"lattice_angstrom": [[9.567, 5.524, 0.0], [-9.567, 5.524, 0.0], [0.0, 0.0, 46.155]], "sites_fractional": [["Ga", 0.9973, 0.496, 0.611], ["Ga", 0.1595, 0.8271, 0.6062], ["Ga", 0.0032, 0.9999, 0.6071], ["Ga", 0.1681, 0.3337, 0.6049], ["Ga", 0.339, 0.6639, 0.607], ["Ga", 0.3289, 0.1681, 0.6119], ["Ga", 0.5037, 0.5006, 0.6048], ["Ga", 0.669, 0.8318, 0.6046], ["Ga", 0.494, 0.9928, 0.6097], ["Ga", 0.6727, 0.3378, 0.6027], ["Ga", 0.8344, 0.6651, 0.6081], ["Ga", 0.8343, 0.1633, 0.6086], ["N", 0.1684, 0.6613, 0.5948], ["N", 0.3309, 0.0007, 0.5963], ["N", 0.1688, 0.1667, 0.593], ["N", 0.3366, 0.5001, 0.5918], ["N", 0.5028, 0.8358, 0.5931], ["N", 0.4997, 0.3279, 0.5944], ["N", 0.6686, 0.665, 0.5926], ["N", 0.8356, 0.0013, 0.5927], ["N", 0.6642, 0.1632, 0.5964], ["N", 0.8375, 0.5013, 0.5922], ["N", 0.995, 0.8315, 0.5923], ["N", 0.9978, 0.3303, 0.5944], ["Ga", 0.1665, 0.665, 0.5524], ["Ga", 0.3329, 0.0009, 0.5529], ["Ga", 0.167, 0.1662, 0.5515], ["Ga", 0.3336, 0.5006, 0.5506], ["Ga", 0.5001, 0.8337, 0.5513], ["Ga", 0.4982, 0.3316, 0.5515], ["Ga", 0.6678, 0.6666, 0.551], ["Ga", 0.8347, 0.0007, 0.5513], ["Ga", 0.6663, 0.1646, 0.552], ["Ga", 0.8356, 0.5019, 0.5508], ["Ga", 0.9985, 0.8331, 0.5511], ["Ga", 0.9993, 0.3334, 0.5522], ["N", 0.0, 0.5, 0.5378], ["N", 0.1667, 0.8333, 0.5378], ["N", 0.0, 0.0, 0.5378], ["N", 0.1667, 0.3333, 0.5378], ["N", 0.3333, 0.6667, 0.5378], ["N", 0.3333, 0.1667, 0.5378], ["N", 0.5, 0.5, 0.5378], ["N", 0.6667, 0.8333, 0.5378], ["N", 0.5, 0.0, 0.5378], ["N", 0.6667, 0.3333, 0.5378], ["N", 0.8333, 0.6667, 0.5378], ["N", 0.8333, 0.1667, 0.5378], ["Ga", 0.0, 0.5, 0.4954], ["Ga", 0.1667, 0.8333, 0.4954], ["Ga", 0.0, 0.0, 0.4954], ["Ga", 0.1667, 0.3333, 0.4954], ["Ga", 0.3333, 0.6667, 0.4954], ["Ga", 0.3333, 0.1667, 0.4954], ["Ga", 0.5, 0.5, 0.4954], ["Ga", 0.6667, 0.8333, 0.4954], ["Ga", 0.5, 0.0, 0.4954], ["Ga", 0.6667, 0.3333, 0.4954], ["Ga", 0.8333, 0.6667, 0.4954], ["Ga", 0.8333, 0.1667, 0.4954], ["N", 0.1667, 0.6667, 0.4815], ["N", 0.3333, 1.0, 0.4815], ["N", 0.1667, 0.1667, 0.4815], ["N", 0.3333, 0.5, 0.4815], ["N", 0.5, 0.8333, 0.4815], ["N", 0.5, 0.3333, 0.4815], ["N", 0.6667, 0.6667, 0.4815], ["N", 0.8333, 1.0, 0.4815], ["N", 0.6667, 0.1667, 0.4815], ["N", 0.8333, 0.5, 0.4815], ["N", 0.0, 0.8333, 0.4815], ["N", 1.0, 0.3333, 0.4815], ["Ga", 0.1667, 0.6667, 0.4391], ["Ga", 0.3333, 1.0, 0.4391], ["Ga", 0.1667, 0.1667, 0.4391], ["Ga", 0.3333, 0.5, 0.4391], ["Ga", 0.5, 0.8333, 0.4391], ["Ga", 0.5, 0.3333, 0.4391], ["Ga", 0.6667, 0.6667, 0.4391], ["Ga", 0.8333, 1.0, 0.4391], ["Ga", 0.6667, 0.1667, 0.4391], ["Ga", 0.8333, 0.5, 0.4391], ["Ga", 0.0, 0.8333, 0.4391], ["Ga", 1.0, 0.3333, 0.4391], ["N", 0.0, 0.5, 0.4252], ["N", 0.1667, 0.8333, 0.4252], ["N", 0.0, 0.0, 0.4252], ["N", 0.1667, 0.3333, 0.4252], ["N", 0.3333, 0.6667, 0.4252], ["N", 0.3333, 0.1667, 0.4252], ["N", 0.5, 0.5, 0.4252], ["N", 0.6667, 0.8333, 0.4252], ["N", 0.5, 0.0, 0.4252], ["N", 0.6667, 0.3333, 0.4252], ["N", 0.8333, 0.6667, 0.4252], ["N", 0.8333, 0.1667, 0.4252], ["Ga", 0.0, 0.5, 0.3828], ["Ga", 0.1667, 0.8333, 0.3828], ["Ga", 0.0, 0.0, 0.3828], ["Ga", 0.1667, 0.3333, 0.3828], ["Ga", 0.3333, 0.6667, 0.3828], ["Ga", 0.3333, 0.1667, 0.3828], ["Ga", 0.5, 0.5, 0.3828], ["Ga", 0.6667, 0.8333, 0.3828], ["Ga", 0.5, 0.0, 0.3828], ["Ga", 0.6667, 0.3333, 0.3828], ["Ga", 0.8333, 0.6667, 0.3828], ["Ga", 0.8333, 0.1667, 0.3828], ["N", 0.1667, 0.6667, 0.3689], ["N", 0.3333, 1.0, 0.3689], ["N", 0.1667, 0.1667, 0.3689], ["N", 0.3333, 0.5, 0.3689], ["N", 0.5, 0.8333, 0.3689], ["N", 0.5, 0.3333, 0.3689], ["N", 0.6667, 0.6667, 0.3689], ["N", 0.8333, 1.0, 0.3689], ["N", 0.6667, 0.1667, 0.3689], ["N", 0.8333, 0.5, 0.3689], ["N", 0.0, 0.8333, 0.3689], ["N", 1.0, 0.3333, 0.3689], ["H", 0.3333, 1.0, 0.3469], ["H", 0.1667, 0.1667, 0.3469], ["H", 0.3333, 0.5, 0.3469], ["H", 0.5, 0.8333, 0.3469], ["H", 0.6667, 0.6667, 0.3469], ["H", 0.6667, 0.1667, 0.3469], ["H", 0.8333, 0.5, 0.3469], ["H", 0.0, 0.8333, 0.3469], ["H", 1.0, 0.3333, 0.3469], ["Ga", 0.9961, 0.5069, 0.9993], ["Ga", 0.1705, 0.8387, 0.0015], ["Ga", 0.0035, 0.0005, 0.9975], ["Ga", 0.1625, 0.3368, 0.0033], ["Ga", 0.3286, 0.6629, 0.0033], ["Ga", 0.332, 0.1678, 0.9975], ["Ga", 0.5004, 0.5033, 0.9987], ["Ga", 0.6734, 0.8331, 0.0044], ["Ga", 0.5031, 0.9975, 0.9973], ["Ga", 0.664, 0.3363, 0.9992], ["Ga", 0.8372, 0.6688, 0.001], ["Ga", 0.8321, 0.1689, 0.0073], ["N", 0.1651, 0.6687, 0.0153], ["N", 0.3402, 0.0045, 0.0129], ["N", 0.1632, 0.1677, 0.0131], ["N", 0.3338, 0.4992, 0.0154], ["N", 0.5013, 0.8306, 0.0137], ["N", 0.4966, 0.3342, 0.0132], ["N", 0.6688, 0.6637, 0.0154], ["N", 0.84, 0.0056, 0.0146], ["N", 0.664, 0.1673, 0.0137], ["N", 0.8313, 0.5001, 0.0144], ["N", 0.0029, 0.8389, 0.015], ["N", 0.995, 0.3394, 0.0152], ["Ga", 0.1658, 0.667, 0.0568], ["Ga", 0.3346, 0.0013, 0.0554], ["Ga", 0.1663, 0.1656, 0.0556], ["Ga", 0.3349, 0.5001, 0.0569], ["Ga", 0.4996, 0.8335, 0.0563], ["Ga", 0.4988, 0.3334, 0.0553], ["Ga", 0.6666, 0.6643, 0.0568], ["Ga", 0.8357, 0.0001, 0.0572], ["Ga", 0.664, 0.1669, 0.0565], ["Ga", 0.8331, 0.4999, 0.0562], ["Ga", 0.0003, 0.8342, 0.0564], ["Ga", 0.0005, 0.336, 0.0574], ["N", 0.0, 0.5, 0.0701], ["N", 0.1667, 0.8333, 0.0701], ["N", 0.0, 0.0, 0.0701], ["N", 0.1667, 0.3333, 0.0701], ["N", 0.3333, 0.6667, 0.0701], ["N", 0.3333, 0.1667, 0.0701], ["N", 0.5, 0.5, 0.0701], ["N", 0.6667, 0.8333, 0.0701], ["N", 0.5, 0.0, 0.0701], ["N", 0.6667, 0.3333, 0.0701], ["N", 0.8333, 0.6667, 0.0701], ["N", 0.8333, 0.1667, 0.0701], ["Ga", 0.0, 0.5, 0.1125], ["Ga", 0.1667, 0.8333, 0.1125], ["Ga", 0.0, 0.0, 0.1125], ["Ga", 0.1667, 0.3333, 0.1125], ["Ga", 0.3333, 0.6667, 0.1125], ["Ga", 0.3333, 0.1667, 0.1125], ["Ga", 0.5, 0.5, 0.1125], ["Ga", 0.6667, 0.8333, 0.1125], ["Ga", 0.5, 0.0, 0.1125], ["Ga", 0.6667, 0.3333, 0.1125], ["Ga", 0.8333, 0.6667, 0.1125], ["Ga", 0.8333, 0.1667, 0.1125], ["N", 0.1667, 0.6667, 0.1264], ["N", 0.3333, 1.0, 0.1264], ["N", 0.1667, 0.1667, 0.1264], ["N", 0.3333, 0.5, 0.1264], ["N", 0.5, 0.8333, 0.1264], ["N", 0.5, 0.3333, 0.1264], ["N", 0.6667, 0.6667, 0.1264], ["N", 0.8333, 1.0, 0.1264], ["N", 0.6667, 0.1667, 0.1264], ["N", 0.8333, 0.5, 0.1264], ["N", 0.0, 0.8333, 0.1264], ["N", 1.0, 0.3333, 0.1264], ["Ga", 0.1667, 0.6667, 0.1688], ["Ga", 0.3333, 1.0, 0.1688], ["Ga", 0.1667, 0.1667, 0.1688], ["Ga", 0.3333, 0.5, 0.1688], ["Ga", 0.5, 0.8333, 0.1688], ["Ga", 0.5, 0.3333, 0.1688], ["Ga", 0.6667, 0.6667, 0.1688], ["Ga", 0.8333, 1.0, 0.1688], ["Ga", 0.6667, 0.1667, 0.1688], ["Ga", 0.8333, 0.5, 0.1688], ["Ga", 0.0, 0.8333, 0.1688], ["Ga", 1.0, 0.3333, 0.1688], ["N", 0.0, 0.5, 0.1827], ["N", 0.1667, 0.8333, 0.1827], ["N", 0.0, 0.0, 0.1827], ["N", 0.1667, 0.3333, 0.1827], ["N", 0.3333, 0.6667, 0.1827], ["N", 0.3333, 0.1667, 0.1827], ["N", 0.5, 0.5, 0.1827], ["N", 0.6667, 0.8333, 0.1827], ["N", 0.5, 0.0, 0.1827], ["N", 0.6667, 0.3333, 0.1827], ["N", 0.8333, 0.6667, 0.1827], ["N", 0.8333, 0.1667, 0.1827], ["Ga", 0.0, 0.5, 0.2251], ["Ga", 0.1667, 0.8333, 0.2251], ["Ga", 0.0, 0.0, 0.2251], ["Ga", 0.1667, 0.3333, 0.2251], ["Ga", 0.3333, 0.6667, 0.2251], ["Ga", 0.3333, 0.1667, 0.2251], ["Ga", 0.5, 0.5, 0.2251], ["Ga", 0.6667, 0.8333, 0.2251], ["Ga", 0.5, 0.0, 0.2251], ["Ga", 0.6667, 0.3333, 0.2251], ["Ga", 0.8333, 0.6667, 0.2251], ["Ga", 0.8333, 0.1667, 0.2251], ["N", 0.1667, 0.6667, 0.239], ["N", 0.3333, 1.0, 0.239], ["N", 0.1667, 0.1667, 0.239], ["N", 0.3333, 0.5, 0.239], ["N", 0.5, 0.8333, 0.239], ["N", 0.5, 0.3333, 0.239], ["N", 0.6667, 0.6667, 0.239], ["N", 0.8333, 1.0, 0.239], ["N", 0.6667, 0.1667, 0.239], ["N", 0.8333, 0.5, 0.239], ["N", 0.0, 0.8333, 0.239], ["N", 1.0, 0.3333, 0.239], ["H", 0.3333, 1.0, 0.2611], ["H", 0.1667, 0.1667, 0.2611], ["H", 0.3333, 0.5, 0.2611], ["H", 0.5, 0.8333, 0.2611], ["H", 0.6667, 0.6667, 0.2611], ["H", 0.6667, 0.1667, 0.2611], ["H", 0.8333, 0.5, 0.2611], ["H", 0.0, 0.8333, 0.2611], ["H", 1.0, 0.3333, 0.2611], ["Si", 0.2855, 0.5812, 0.8913], ["Sm", 0.2009, 0.0096, 0.9187], ["O", 0.1385, 0.6981, 0.8182], ["O", 0.1246, 0.1751, 0.7579], ["Si", 0.8391, 0.8235, 0.9482], ["Sm", 0.9067, 0.3549, 0.7511], ["O", 0.6036, 0.9889, 0.7929], ["O", 0.1802, 0.5528, 0.8649], ["O", 0.539, 0.9857, 0.9592], ["Si", 0.1166, 0.7882, 0.6756], ["O", 0.7506, 0.3854, 0.9001], ["Sm", 0.9607, 0.3802, 0.8851], ["O", 0.4079, 0.8422, 0.7595], ["O", 0.6583, 0.1064, 0.8596], ["N", 0.8354, 0.5478, 0.8064], ["O", 0.7713, 0.4412, 0.7375], ["O", 0.6855, 0.5858, 0.7099], ["O", 0.1358, 0.3696, 0.9654], ["Sm", 0.4319, 0.1209, 0.8496], ["O", 0.1902, 0.9862, 0.8674], ["Si", 0.748, 0.461, 0.8692], ["O", 0.7168, 0.6689, 0.7767], ["O", 0.0414, 0.75, 0.9137], ["O", 0.1585, 0.835, 0.962], ["O", 0.52, 0.6976, 0.8045], ["O", 0.1175, 0.1768, 0.6949], ["O", 0.1926, 0.3042, 0.8088], ["O", 0.7103, 0.8344, 0.6436], ["O", 0.0852, 0.7868, 0.6416], ["Si", 0.0233, 0.6997, 0.9471], ["O", 0.3586, 0.4467, 0.6895], ["O", 0.3718, 0.3146, 0.8532], ["N", 0.9401, 0.4512, 0.6492], ["O", 0.9342, 0.2004, 0.7776], ["N", 0.2366, 0.741, 0.6817], ["Si", 0.6975, 0.3788, 0.8079], ["O", 0.6635, 0.3406, 0.9603], ["N", 0.8662, 0.6875, 0.96], ["O", 0.1654, 0.4681, 0.9171], ["N", 0.6621, 0.846, 0.7512], ["Sm", 0.6048, 0.1788, 0.9256], ["O", 0.9839, 0.0564, 0.8115], ["Sm", 0.1042, 0.1483, 0.8553], ["Si", 0.01, 0.6429, 0.7963], ["O", 0.7142, 0.8316, 0.966], ["O", 0.8161, 0.1136, 0.6486], ["Sm", 0.9011, 0.0437, 0.735], ["O", 0.3809, 0.8726, 0.856], ["O", 0.9828, 0.7778, 0.7883], ["Sm", 0.3804, 0.8141, 0.8091], ["O", 0.9604, 0.6545, 0.6884], ["Sm", 0.1283, 0.7485, 0.8666], ["Si", 0.8555, 0.5261, 0.6647], ["Si", 0.3919, 0.8029, 0.6666], ["O", 0.5004, 0.5244, 0.9593], ["O", 0.9154, 0.5536, 0.8646], ["Si", 0.5802, 0.9339, 0.7594], ["N", 0.3195, 0.7337, 0.9067], ["N", 0.2991, 0.2, 0.6519], ["O", 0.9807, 0.9696, 0.9568], ["N", 0.1608, 0.9531, 0.6879], ["Sm", 0.0464, 0.3538, 0.6809], ["O", 0.679, 0.3413, 0.8439], ["O", 0.412, 0.014, 0.9016], ["Si", 0.5758, 0.6898, 0.7699], ["O", 0.1429, 0.801, 0.7334], ["N", 0.4133, 0.537, 0.891], ["Sm", 0.2535, 0.6764, 0.7294], ["Sm", 0.6765, 0.7542, 0.8699], ["O", 0.7876, 0.9496, 0.6913], ["O", 0.1387, 0.164, 0.9046], ["O", 0.9987, 0.916, 0.7326], ["O", 0.7218, 0.3966, 0.6827], ["N", 0.589, 0.9, 0.8965], ["Sm", 0.579, 0.6679, 0.6811], ["Si", 0.1441, 0.0826, 0.6707], ["O", 0.5085, 0.3035, 0.7213], ["Sm", 0.8018, 0.1201, 0.82], ["Si", 0.1603, 0.9523, 0.7255], ["Si", 0.0696, 0.1857, 0.7893], ["O", 0.1124, 0.4484, 0.7237], ["N", 0.4361, 0.5403, 0.7572], ["Si", 0.8388, 0.9786, 0.658], ["O", 0.4752, 0.9606, 0.6502], ["N", 0.9991, 0.0132, 0.6479], ["Si", 0.1546, 0.5138, 0.9506], ["O", 0.3985, 0.6884, 0.6452], ["N", 0.0225, 0.5459, 0.9575], ["Sm", 0.2913, 0.334, 0.9325], ["O", 0.3776, 0.0179, 0.808], ["O", 0.4981, 0.8216, 0.6934], ["N", 0.537, 0.3365, 0.7966], ["O", 0.7627, 0.7703, 0.9171], ["Sm", 0.6555, 0.0734, 0.6906], ["O", 0.4868, 0.4851, 0.6442], ["O", 0.801, 0.1659, 0.9087], ["Sm", 0.3185, 0.3284, 0.7322], ["Si", 0.4297, 0.8821, 0.8896], ["Sm", 0.4203, 0.4501, 0.8077], ["Si", 0.3363, 0.3694, 0.6584], ["Sm", 0.8978, 0.6834, 0.7394], ["O", 0.9753, 0.2613, 0.8516], ["Si", 0.6596, 0.4266, 0.713], ["O", 0.3053, 0.6379, 0.9631], ["O", 0.7515, 0.2799, 0.7935], ["O", 0.865, 0.215, 0.7099], ["Sm", 0.5168, 0.7771, 0.9394], ["Sm", 0.4826, 0.1435, 0.7683], ["O", 0.784, 0.5969, 0.645], ["Si", 0.7292, 0.049, 0.8832], ["O", 0.2888, 0.0821, 0.7409], ["O", 0.6215, 0.0716, 0.7389], ["N", 0.4617, 0.3103, 0.9084], ["O", 0.823, 0.995, 0.8661], ["Si", 0.4657, 0.4139, 0.8805], ["O", 0.0395, 0.5831, 0.7668], ["O", 0.2008, 0.3744, 0.6439], ["N", 0.6427, 0.5289, 0.8741], ["Si", 0.8231, 0.6979, 0.8038], ["O", 0.3, 0.161, 0.9591], ["O", 0.8021, 0.7631, 0.8321], ["Sm", 0.6637, 0.5088, 0.9296]]}, "definitions": "The barrier for holes is the channel's valence edge less the insulator's, and that for electrons is the insulator's conduction edge less the channel's. By our own rule, the glass's valence edge passes over one filled level for every 20 anions, which in oxides usually puts it 0.2 to 0.7 eV under the highest, and with nitrogen can put it further. Its conduction edge passes over up to as many empty levels that are spread over fewer than ten atoms.", "run_times": ["r²SCAN and HSE06 on the channel's crystal in our DFT code (4 atoms): 11 s on 16 vCPUs (Intel Xeon).", "melt, quench and vibrations of the glass with PET-MAD, 6 runs (109 atoms): 1,698 to 2,359 s each on 4 vCPUs (AMD EPYC).", "r²SCAN relaxation of the glass in our DFT code, 6 runs (109 atoms): 157 to 579 s each on 16 vCPUs (AMD EPYC, Intel Xeon).", "levels of the glass in our DFT code, once with HSE06 and twice with dielectric-dependent PBE0, 6 runs (109 atoms): 177 to 545 s each on 16 vCPUs (AMD EPYC, Intel Xeon).", "melt and quench of the insulator on the channel with PET-MAD, 10 runs (290 atoms): 582 to 1,493 s each on 16 vCPUs (AMD EPYC, Intel Xeon).", "r²SCAN relaxation of the stack in our DFT code, 10 runs (380 atoms): 425 to 920 s each on 16 vCPUs (AMD EPYC, Intel Xeon)."]}